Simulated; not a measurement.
{"formula": "Hf2NiSi2", "space_group": "C2/m", "property": "band gap", "method": {"name": "HSE06, without phonons or spin–orbit coupling", "program": "dft", "known_error": "In our tests HSE06 closed several narrow gaps, of up to 0.3 eV, and an optical one of 0.75 eV. A zero can also be false where the real crystal has a lower symmetry."}, "values": {"band_gap_eV": 0.0}, "structure": {"cell": {"a": 9.665, "b": 3.855, "c": 9.386, "beta": 117.85}, "sites": [["Hf", "4i", 0.0028, 0, 0.1761], ["Hf", "4i", 0.1894, 0, 0.6026], ["Ni", "4i", 0.2811, 0, 0.1478], ["Si", "4i", 0.3542, 0, 0.9358], ["Si", "4i", 0.4809, 0, 0.6184]], "relaxed_in": "r²SCAN", "starting_structure": "a calculated one, made by putting other elements into a structure from the Materials Project or the Crystallography Open Database and relaxing it with the learned potential PET-OMat"}, "ground_state": {"method": "r²SCAN", "program": "dft", "energy_above_hull_meV_per_atom": 0, "band_gap_eV": 0.0, "band_gap_with_spin_orbit_eV": 0.0, "magnetic_order": "none"}, "run_times": {"this_property": ["HSE06 single point with band energies (10 atoms, 135 k-points, bands at 14 k-points): 46 s on 16 vCPUs (AMD EPYC)."]}}